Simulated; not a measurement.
{"formula": "C4H6N2OS", "space_group": "P2_12_12_1", "property": "spin–orbit splittings at the band edges", "method": {"name": "r²SCAN with spin–orbit coupling", "program": "dft", "known_error": "In our tests on 11 semiconductors with no atom heavier than tellurium, r²SCAN's split-off energies were typically 5% under the measured ones (in Carrier and Wei, arXiv:cond-mat/0403409), while its gaps are usually too narrow, and its spin splittings have had only one test against measurement (Sakano et al., arXiv:1205.3005)."}, "notes": ["The bands, and so the gap, were made self-consistent with spin–orbit coupling, with no atom moved.", "Coordinates of k are in the reciprocal axes of the conventional cell.", "The remaining notes are on the crystal's structure and ground state.", "In a crystal of molecules, the gap in r²SCAN+rVV10 was typically 35 to 45% narrower than by G₀W₀ in our tests."], "structure": {"cell": {"a": 6.5, "b": 8.799, "c": 9.662}, "sites": [["C", "4a", 0.0604, 0.1552, 0.3701], ["C", "4a", 0.0883, 0.1634, 0.511], ["C", "4a", 0.1635, 0.5795, 0.6407], ["C", "4a", 0.2221, 0.0185, 0.9375], ["H", "4a", 0.0416, 0.7159, 0.1986], ["H", "4a", 0.0194, 0.2393, 0.5853], ["H", "4a", 0.1195, 0.5209, 0.7356], ["H", "4a", 0.219, 0.4989, 0.5634], ["H", "4a", 0.2075, 1.0029, 0.2225], ["H", "4a", 0.2192, 0.3347, 0.1599], ["O", "4a", 0.1347, 0.2826, 0.8246], ["N", "4a", 0.1826, 0.0388, 0.3247], ["N", "4a", 0.224, 0.0529, 0.5524], ["S", "4a", 0.0533, 0.1767, 0.9328]], "relaxed_in": "r²SCAN+rVV10", "starting_structure": "a measured one from the Crystallography Open Database"}, "values": {"r²SCAN_gap_without_the_coupling_eV": 4.0, "r²SCAN_gap_with_the_coupling_eV": 4.0, "valence_top_at": "near k = (0.25, 0, 0)", "conduction_bottom_at": "Γ", "valence_spin_splitting_meV": 1, "conduction_spin_splitting_meV": 0, "conduction_spin_splitting_coefficient_α_eV_Å": "under 0.05"}, "ground_state": {"method": "r²SCAN+rVV10", "program": "dft", "energy_above_hull_meV_per_atom": 268, "magnetic_order": "none"}, "notes_on_the_results": {"notes": ["Without the coupling, neither edge is a threefold level that lies clear of the other bands, so no split-off energy is given.", "Spins at the valence edge: the band's two branches lie within 1 meV of each other. The edge is a valley away from the k-points at which time reversal makes them meet, so it has no linear coefficient.", "Spins at the conduction edge: the band's two branches lie within 1 meV of each other. Near Γ they have no splitting that is linear in k, or one with a coefficient under 0.05 eV Å.", "The remaining notes are on the crystal's structure and ground state.", "Its volume ends 8% smaller than in the measured structure from which it began. The calculation leaves out thermal and zero-point expansion."]}, "run_times": {"this_property": ["r²SCAN single point (56 atoms, 24 k-points): 29 s on 4 vCPUs (AMD EPYC).", "r²SCAN single point (56 atoms, 72 k-points): 15 s on 16 vCPUs (AMD EPYC).", "r²SCAN single point with band energies, 2 runs (56 atoms, 24 k-points): 13 s (bands at 11 k-points) and 29 s (bands at 58 k-points) on 16 vCPUs (AMD EPYC).", "r²SCAN+SOC single point with band energies (56 atoms, 24 k-points, with a search for the band edges over many further k-points): 2.4 min on 16 vCPUs (AMD EPYC).", "Together these used 56 vCPU-minutes."]}}